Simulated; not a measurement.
{"formula": "BeGeN2", "space_group": "I-42d", "property": "point defect", "of": {"defect": "C on N's site"}, "method": {"name": "HSE06 supercell at one k-point, with the atoms held where r²SCAN left them after a search in PBEsol, and corrected for its size", "program": "VASP 6.6.1, with our DFT code for the band gap and the permittivities, and pydefect 0.10.1 for the correction"}, "notes": ["Charges from +3 to −1 were calculated, in a supercell of 96 atoms whose images lie 9.8 Å apart. There, at one mean-value k-point, away from Γ, VASP relaxed 15 defect structures with PBEsol, and then, with r²SCAN, the best at each charge that the defect held. A relaxation stops, often at its first step in the second functional, once it is predicted to gain under 4 meV more in the first or 8 meV in the second, and that gain is counted. One that runs out of steps may have up to 50 meV left. The size correction (after Kumagai and Oba) uses a static permittivity of 8.9 to 9.5 by axis.", "Each charge's spin was chosen at a k-point that splits degenerate levels, and in PBEsol unless another came close there, so a higher one may be the true one. Only the nearest neighbours are listed, so longer bonds may be left out.", "The remaining notes are on the crystal's structure and ground state.", "The gap in r²SCAN is typically 20 to 30% too narrow, by our tests."], "caution": "Some of these results are doubtful; see the notes after them.", "values": {"host_band_gap_eV": 4.46, "stable_charges": [1, 0, -1], "transition_levels": [{"charges": "+1/0", "above_valence_band_eV": 0.34, "below_conduction_band_eV": 4.12}, {"charges": "0/-1", "above_valence_band_eV": 1.48, "below_conduction_band_eV": 2.98}]}, "structure": {"cell": {"a": 4.177, "c": 8.429}, "sites": [["Be", "4a", 0, 0, 0], ["Ge", "4b", 0, 0, 0.5], ["N", "8d", 0.2321, 0.25, 0.125]], "relaxed_in": "r²SCAN", "starting_structure": "a calculated one from the Alexandria database"}, "ground_state": {"method": "r²SCAN", "program": "our DFT code", "energy_above_hull_meV_per_atom": 0, "magnetic_order": "none"}, "notes_on_the_results": {"notes": ["VASP then ran HSE06 on four of the defect's structures and on the perfect cell, with the atoms held. Those are the states that were stable in r²SCAN or might become so, and the hybrid hasn't tested any other charge. The valence-band top is the perfect cell's highest level, moved by r²SCAN's step from its k-point to the true top, and the gap of 4.5 eV is HSE06's by our DFT code.", "As the Fermi level rises through the gap, the defect's charge goes from +1 to 0, then −1. (+1/0) lies 0.34 eV above the valence-band top and 4.12 eV below the conduction-band bottom. (0/−1) lies 1.48 eV above the valence-band top and 2.98 eV below the conduction-band bottom.", "Counting from the valence-band top, the study from r²SCAN's energies, in the same gap, has (+1/0) at 0.55 eV; (0/−1) at 1.61 eV.", "At a charge of −1, it has 2 Be at 1.76 Å and 2 Ge at 1.86 Å, where N had 2 Be at 1.77 Å and 2 Ge at 1.86 Å. At a charge of 0, with one unpaired electron and 52% of the atoms' spin on one C, it has 2 Be at 1.80 to 1.95 Å and 2 Ge at 1.90 Å, where N had 2 Be at 1.77 Å and 2 Ge at 1.86 Å. At a charge of +1, with two unpaired electrons and 48% of the atoms' spin on one C, it has 2 Ge at 1.93 Å and 2 Be at 1.96 Å, where N had 2 Be at 1.77 Å and 2 Ge at 1.86 Å.", "HSE06 often makes so wide a gap too narrow, by a few tenths of an eV or, in the widest, by over 2 eV, so levels may lie further from one edge or both than is given, and one just inside the true gap may be missed.", "Another form of this crystal is 3 meV per atom lower, so this one may be unstable to a distortion that this supercell can't hold."], "on_the_method": {"known_error": "Only two deep acceptors' levels were checked, which were 0.06 and 0.13 eV deeper than measured."}}, "run_times": {"this_property": ["Our DFT code, r²SCAN single point (8 atoms, 128 k-points): 6 s on 4 vCPUs (AMD EPYC).", "Our DFT code, HSE06 single point with band energies (8 atoms, 75 k-points, bands at 1 k-point): 10 s on 16 vCPUs (AMD EPYC).", "Our DFT code, r²SCAN single point with band energies (8 atoms, 245 k-points, bands at 4 k-points): 4 s on 4 vCPUs (AMD EPYC).", "Our DFT code, r²SCAN DFPT Γ-point phonons, permittivity and Born charges with their ground state (8 atoms, 128 k-points, further k-points of its own for the field's response): 21 s on 4 vCPUs (AMD EPYC).", "pydefect, finite-size charge corrections, 24 runs: 2 to 4 s each on 4 vCPUs (AMD EPYC), summing to 66 s.", "Its runs, timed or not, include those on the perfect crystal, and the semilocal search for the defect's structures."]}}